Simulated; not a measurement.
{"material": "amorphous Si₅₅H₃₁N₁₄ at 1.885 g/cm³", "family": "covalent amorphous films", "design": {"base": "Si", "second": "N", "second_percent": 14, "third": "H", "third_percent": 31, "fourth": null, "fourth_percent": 0, "packing": 82}, "nominal_atomic_percent": {"H": 31.0, "N": 14.0, "Si": 55.0}, "method": "One cell of this glass, which learned potentials quenched from the melt and DFT then relaxed. One cell's values scatter about the glass's. Springs hindered gas molecules from forming while it was hot, and where there is Si they also hinder any O from bonding to C or H. The density is an input. So fast a quench leaves far more dangling bonds than a real film has, and the composition may really crystallise or unmix. VASP then calculated the cells in r²SCAN+rVV10 at one k-point, without spin. A cell counts as relaxed if no force is over 0.15 eV/Å. A learned potential proposes how the ions follow a strain or a field, and directions in which it slides are pinned. That can leave one cell's modulus a fifth too high. The moduli are Voigt's averages, an upper bound. Neighbours are counted within 0.4 Å of the sum of their covalent radii but not across four-membered rings, and their means are over the atoms other than hydrogen. The mean bond length averages each kind of bond's median, and leaves out bonds to hydrogen. The formation energy is from the elements' crystals and molecules, whose runs had their own cutoff and k-meshes, with no correction. The electrons' responses are plain r²SCAN's. The spectrum is of independent electrons on a finer mesh, with the empty bands raised by HSE06's shift. The index is at 633 nm, from ε∞ in a finite field, with that spectrum's dispersion. A defect's absorption can pull a cell's index below √ε∞.", "check_against_measurements": {"summary": "Against measurements on deposited films, at their measured densities, this method's mean error, and its root-mean-square error in a change, were: Young's modulus 15% high and 31% (9 cases, and 4 with no value); index 31% high and 76% (10 cases, and 7 with no value); dielectric constant κ 4% low and 23% (13 cases, and 1 with no value). Over amorphous materials of all sorts, they were 1% high and 2% for 50 bond lengths, and 1% high and 13% for 53 coordination numbers. The index did no better than predicting no change. No formation energy or thermal conductivity was compared.", "properties": {"Young's modulus": {"bar": "missed, with an error in a change of 31%, against a bar of 22% and 143% for predicting no change", "least_change_taken_as_resolved": "37%"}, "dielectric constant κ": {"bar": "missed, with an error in a change of 23%, against a bar of 15% and 40% for predicting no change", "least_change_taken_as_resolved": "27%"}, "mean bond length": {"bar": "missed, with an error in a change of 2.7% among films, against a bar of 2% and 22% for predicting no change", "least_change_taken_as_resolved": "4%"}, "mean coordination number": {"bar": "missed, with an error in a change of 13% (15% among films), against a bar of 10% and 69% for predicting no change", "least_change_taken_as_resolved": "17%"}}, "failed": {"refractive index": "an error in a change of 76%, against a bar of 3.5% and 18% for predicting no change"}}, "atoms_in_the_cell": {"H": 40, "N": 18, "Si": 71}, "density_g_per_cm3": 1.885, "youngs_modulus_gpa": 57.669, "mean_coordination": 3.742, "mean_bond_length_angstrom": 2.181, "formation_energy_ev_per_atom": -0.071, "pressure_gpa": -1.575, "bulk_modulus_gpa": 33.22, "shear_modulus_gpa": 23.817, "failures": [], "structure_from_the_learned_potential": {"cubic_cell_side_angstrom": 12.629, "positions_angstrom": {"H": [[1.142, 8.417, 5.186], [1.364, 6.626, 1.25], [11.547, 1.842, 9.894], [5.547, 3.575, 6.789], [1.46, 11.668, 10.34], [3.065, 10.011, 11.326], [3.298, 5.343, 1.455], [3.176, 12.459, 6.493], [1.235, 4.841, 0.2], [0.508, 6.031, 7.143], [2.276, 6.571, 11.212], [1.176, 0.114, 8.135], [5.723, 6.901, 11.431], [3.55, 5.783, 7.807], [6.542, 0.697, 12.136], [3.769, 9.137, 6.078], [6.063, 5.625, 4.392], [1.852, 8.83, 1.962], [9.084, 9.064, 1.158], [12.44, 0.361, 5.872], [7.174, 5.854, 5.553], [4.133, 8.465, 2.855], [6.963, 12.144, 6.02], [12.335, 5.475, 11.109], [11.978, 5.514, 6.055], [2.51, 11.094, 4.206], [11.306, 11.51, 3.631], [3.257, 7.768, 10.003], [2.761, 4.377, 5.771], [5.117, 11.162, 7.063], [11.991, 3.896, 8.868], [0.845, 12.101, 2.748], [1.394, 2.633, 4.032], [0.589, 10.655, 4.63], [1.365, 10.911, 1.808], [4.598, 6.948, 5.713], [3.454, 2.153, 6.212], [5.242, 9.447, 0.979], [4.131, 3.632, 3.754], [1.014, 2.97, 1.701]], "N": [[11.174, 1.442, 3.987], [6.037, 10.265, 3.277], [4.013, 3.36, 8.841], [0.06, 5.234, 6.716], [7.069, 5.719, 4.543], [1.522, 11.905, 2.006], [2.148, 1.489, 10.196], [12.227, 3.042, 12.115], [3.979, 10.042, 10.884], [1.503, 3.038, 7.756], [4.052, 12.605, 11.751], [1.851, 4.157, 10.439], [3.615, 12.1, 8.991], [10.147, 3.961, 10.412], [5.37, 1.072, 7.352], [1.15, 2.44, 4.996], [5.444, 7.872, 11.562], [11.537, 2.708, 6.564]], "Si": [[8.117, 0.811, 9.908], [7.137, 4.756, 10.97], [7.738, 7.239, 3.623], [7.246, 2.949, 9.411], [9.603, 5.973, 1.02], [6.837, 3.29, 2.17], [9.989, 2.268, 7.241], [6.474, 8.649, 0.082], [7.88, 10.369, 11.833], [2.648, 1.045, 11.836], [2.285, 3.038, 6.182], [11.738, 8.317, 10.105], [2.005, 12.606, 9.339], [11.587, 8.226, 3.116], [4.605, 9.811, 2.429], [6.536, 6.056, 8.972], [10.033, 6.862, 4.262], [9.608, 7.746, 6.446], [4.015, 4.703, 0.31], [11.285, 9.482, 6.821], [2.358, 2.97, 9.291], [9.907, 11.428, 6.336], [4.332, 5.123, 8.903], [10.341, 8.251, 1.141], [9.846, 0.13, 8.345], [9.775, 7.114, 9.998], [0.772, 0.161, 0.433], [12.476, 2.296, 1.053], [12.096, 8.892, 12.373], [7.528, 9.868, 8.444], [5.011, 8.317, 6.152], [9.537, 11.689, 0.337], [12.245, 1.732, 5.328], [7.945, 4.058, 4.064], [8.265, 2.244, 5.53], [10.939, 2.549, 11.053], [8.263, 9.765, 6.189], [6.281, 4.926, 0.551], [9.971, 4.769, 3.123], [8.698, 12.393, 2.449], [12.551, 3.739, 7.525], [3.889, 2.391, 0.705], [6.404, 11.905, 2.559], [10.319, 12.503, 4.179], [9.268, 1.175, 11.965], [5.285, 0.501, 0.283], [9.339, 3.866, 8.812], [0.575, 4.381, 11.594], [5.381, 2.69, 7.983], [12.617, 9.33, 4.914], [5.847, 8.258, 8.414], [0.134, 9.798, 8.638], [4.697, 2.565, 2.868], [6.636, 9.186, 4.57], [6.813, 11.513, 10.035], [9.18, 9.424, 10.105], [11.058, 11.032, 9.784], [8.836, 6.119, 8.103], [11.712, 11.232, 12.152], [7.388, 6.825, 1.31], [0.726, 7.928, 1.541], [4.489, 11.597, 10.408], [4.477, 8.538, 10.268], [6.367, 0.882, 5.902], [3.244, 11.685, 3.061], [3.066, 5.354, 10.889], [8.656, 1.914, 1.534], [4.302, 12.338, 7.448], [9.399, 5.249, 11.369], [5.0, 0.549, 3.912], [10.718, 2.518, 2.652]]}}, "structure_relaxed_by_dft": {"cubic_cell_side_angstrom": 12.629, "positions_angstrom": {"H": [[1.004, 8.231, 5.13], [1.197, 6.555, 1.138], [11.529, 1.869, 9.884], [5.517, 3.627, 6.795], [1.42, 11.678, 10.304], [3.194, 10.032, 11.521], [3.302, 5.306, 1.502], [3.163, 12.534, 6.485], [1.253, 4.821, 0.24], [0.57, 6.024, 7.065], [2.345, 6.56, 11.325], [1.159, 0.195, 8.128], [5.546, 6.873, 11.552], [3.505, 5.817, 7.889], [6.454, 0.625, 12.28], [3.801, 9.135, 6.015], [6.113, 5.605, 4.489], [1.822, 8.758, 1.805], [9.002, 9.142, 1.191], [12.505, 0.362, 5.846], [7.27, 5.863, 5.61], [4.191, 8.489, 2.874], [7.133, 12.16, 6.235], [12.352, 5.537, 11.151], [12.503, 5.282, 5.742], [2.572, 11.343, 3.833], [11.4, 11.555, 3.664], [3.234, 7.728, 9.987], [2.815, 4.417, 5.896], [5.094, 11.196, 7.038], [12.027, 3.996, 8.911], [0.582, 11.909, 2.598], [1.532, 2.529, 4.094], [0.782, 10.559, 4.592], [1.106, 10.754, 1.572], [4.622, 6.912, 5.731], [3.481, 2.154, 6.23], [5.235, 9.488, 0.975], [4.261, 3.618, 3.896], [1.047, 2.865, 1.646]], "N": [[11.223, 1.482, 3.994], [6.161, 10.202, 3.254], [4.024, 3.367, 8.883], [12.616, 5.26, 6.747], [7.127, 5.709, 4.602], [1.124, 11.757, 1.748], [2.154, 1.494, 10.249], [12.188, 3.094, 12.127], [3.938, 10.051, 10.829], [1.522, 3.037, 7.807], [4.031, 12.575, 11.767], [1.852, 4.177, 10.473], [3.598, 12.145, 8.977], [10.14, 3.995, 10.42], [5.404, 1.097, 7.374], [1.16, 2.557, 5.04], [5.381, 7.879, 11.576], [11.592, 2.685, 6.621]], "Si": [[8.084, 0.839, 9.915], [7.129, 4.793, 10.982], [7.768, 7.223, 3.656], [7.239, 2.985, 9.418], [9.558, 6.038, 1.014], [6.857, 3.291, 2.213], [10.025, 2.278, 7.26], [6.409, 8.663, 0.084], [7.824, 10.391, 11.806], [2.608, 0.985, 11.905], [2.323, 3.061, 6.246], [11.687, 8.355, 10.0], [1.984, 0.018, 9.337], [11.568, 8.287, 3.057], [4.636, 9.875, 2.511], [6.517, 6.067, 8.981], [10.097, 6.863, 4.252], [9.639, 7.727, 6.442], [4.006, 4.604, 0.382], [11.284, 9.511, 6.763], [2.368, 2.969, 9.348], [9.886, 11.423, 6.289], [4.308, 5.129, 8.95], [10.27, 8.344, 1.138], [9.798, 0.103, 8.324], [9.744, 7.119, 9.944], [0.613, 0.1, 0.343], [12.457, 2.25, 1.021], [11.99, 8.914, 12.299], [7.49, 9.882, 8.442], [5.032, 8.299, 6.122], [9.491, 11.704, 0.302], [12.3, 1.753, 5.345], [7.993, 4.044, 4.104], [8.351, 2.202, 5.516], [10.923, 2.574, 11.054], [8.258, 9.756, 6.206], [6.27, 4.902, 0.57], [9.98, 4.797, 3.108], [8.746, 12.373, 2.455], [12.575, 3.758, 7.571], [3.839, 2.299, 0.883], [6.484, 11.888, 2.622], [10.368, 12.529, 4.168], [9.244, 1.209, 11.976], [5.191, 0.371, 0.446], [9.338, 3.877, 8.808], [0.567, 4.41, 11.624], [5.388, 2.723, 7.982], [0.005, 9.321, 4.865], [5.817, 8.274, 8.405], [0.13, 9.827, 8.574], [4.779, 2.528, 2.999], [6.697, 9.155, 4.567], [6.763, 11.547, 10.014], [9.108, 9.408, 10.086], [11.005, 11.033, 9.71], [8.791, 6.093, 8.053], [11.606, 11.256, 12.018], [7.321, 6.827, 1.35], [0.65, 7.901, 1.426], [4.455, 11.622, 10.396], [4.433, 8.536, 10.249], [6.48, 0.853, 5.966], [3.387, 11.961, 2.714], [3.098, 5.322, 10.975], [8.656, 1.914, 1.577], [4.294, 12.385, 7.434], [9.388, 5.285, 11.376], [5.15, 0.498, 4.032], [10.75, 2.547, 2.651]]}}, "run_times": ["melt and quenches on learned NEPs in LAMMPS, and an anneal on PET-MAD-S 1.6, 6 runs (129 atoms): 6,874 to 8,551 s each on 4 vCPUs (AMD EPYC).", "r²SCAN+rVV10 relaxation in VASP, 6 runs (129 atoms): 589 to 2,781 s each on 16 vCPUs (AMD EPYC, Intel Xeon).", "r²SCAN response to a field in VASP, 4 runs (129 atoms): 1,698 to 3,435 s each on 16 vCPUs (AMD EPYC).", "r²SCAN+rVV10 force constants in VASP, 4 runs (129 atoms): 968 to 1,192 s each on 16 vCPUs (AMD EPYC).", "r²SCAN+rVV10 elastic constants in VASP, 6 runs (129 atoms): 919 to 3,830 s each on 16 vCPUs (AMD EPYC, Intel Xeon).", "HSE06 levels in VASP, 4 runs (129 atoms): 145 to 189 s each on 16 vCPUs (AMD EPYC).", "r²SCAN optical spectrum in VASP, 4 runs (129 atoms): 879 to 1,558 s each on 16 vCPUs (AMD EPYC, Intel Xeon)."]}